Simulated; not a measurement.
{"subject": "Diffusion of one Cu adatom on Cu(100) with In in a quarter of its top layer", "series": ["Adatoms on Cu(100) with In in a quarter of its top layer, in which the adatom changes", "Cu adatoms on Cu(100), with a solute in a quarter of its top layer, in which the solute changes"], "substrate": "The cell has Cu₇₆In₄ and one adatom, in 10.07 × 10.07 Å at 90°, and is 22.6 Å high. It was cut from the fcc crystal (a = 3.561 Å in r²SCAN+rVV10), with close-packed rows along x, and its lowest 32 atoms are held. The added element's arrangement is a chosen model, p(2×2), and wasn't compared with others, such as mixed, clustered or misfitted ones. The clean slab was relaxed in each semilocal method, also from one random shake, which found nothing lower by over 0.02 eV. No other reconstruction was tried, whatever the real face does.", "method": {"r²SCAN+rVV10": "Plane-wave PAW in the DFT code, with a cutoff of 450 eV (the middle of a smooth one), 3 × 3 k-points centred on Γ, Gaussian smearing of 0.15 eV extrapolated to zero, and a dipole correction. Sites and saddles were run without spin, unless a test of each found a lower magnetic state. Each site and saddle is converged to 0.03 eV/Å on DFT's own forces, and each saddle's DFT curvature along its path is negative or nearly zero, unless a doubt says otherwise. Forces had an SCF tolerance of 1e-6 eV an atom, which is looser than the default. Each energy had the default, and the program's search for lower electronic states.", "PBEsol": "Converged in the same way at its own lattice constant (+0.1%), with a cutoff of 420 eV. Its points began at r²SCAN+rVV10's, and it had no search of its own for other sites or paths.", "RPBE": "Converged in the same way at its own lattice constant (+3.2%), with a cutoff of 420 eV. Its points began at r²SCAN+rVV10's, and it had no search of its own for other sites or paths.", "search": "The learned potential PET-MAD-S v1.6.0 and then PET-OMAD-S v1.0.0, corrected to this case's 22 r²SCAN+rVV10 points, proposed the structures. From 9 unlike places it found 1 site and traced 2 paths between sites, and 5 exchanges with one surface atom, of which DFT followed the lowest if it came within about 0.6 eV of the hops. Every energy here is DFT's, but which sites a saddle joins, and the stability of each point in other directions, rest on that corrected potential.", "left_out": "The energies have no zero-point or thermal part, and no spin–orbit coupling. The cell is neutral, and the surface has no defects but those named."}, "known_errors": ["No measurement on a strained, capped, alloyed or partly covered metal was compared. Against 87 measured barriers on flat faces, mostly of metals, r²SCAN+rVV10's median error is 26% (0.08 eV), more often too high than too low, which misses our mark of 20%. Between cases that share an adatom or a substrate and differ by over 0.1 eV, it has the right order in 169 of 186 pairs, with a mean error of 47% of the mean difference. The measurements have errors too, and those of different laboratories sometimes differ severalfold. On the 67 that all three have, the median errors are 25% in r²SCAN+rVV10, 26% in PBEsol and 19% in RPBE.", "Against 26 measured adsorption energies of metal atoms, nearly all on metals, r²SCAN+rVV10's median error is 26% (0.53 eV; always guessing the measured median gives 15%), and it binds too strongly in 21. That misses our mark of 10%.", "A harder search from other starts, begun on another potential, was made for 24 random cases of this sort. It changed none of 31 barriers by over 0.03 eV, and 2 more had a value in only one of the searches. Rearranged structures are only met by chance, and it met one over 0.1 eV below the usual search's lowest in 1 of those cases. In one its lowest site was 1.6 eV (20%) higher.", "In 15 random cases on flat metals, two more layers with a finer k-mesh and more vacuum changed barriers by a mean of 0.01 eV (2% of their mean size) and at most 0.03 eV, and adsorption energies by a mean of 0.04 eV (1% or less of their mean size) and at most 0.14 eV. In 1 case the larger cell gave no barrier. In one more the two cells' lowest sites were unlike structures, 2.8 eV apart.", "In 11 random cases on flat metals, a wider cell changed barriers by a mean of 0.01 eV (3% of their mean size) and at most 0.07 eV, and adsorption energies by a mean of 0.04 eV (1% of their mean size) and at most 0.11 eV. In one more the two cells' lowest sites were unlike structures, 1.1 eV apart."], "meanings": "An adsorption energy is from the clean slab and the free atom, and is negative where the atom binds. A barrier for hopping is the highest saddle on the lowest route that was found from the adatom's lowest site to a copy of it, less that site's energy. A structure counts as rearranged, and not as a site, if an atom of the slab has left its place, or if the adatom lies over 2 Å below where it would touch the slab from above (by covalent radii).", "doubts": ["Some of these results are doubtful; see the notes after them."], "energies_eV": {"barrier for hopping, in the easiest direction": {"r²SCAN+rVV10": 0.529, "PBEsol": 0.544, "RPBE": 0.424}, "adsorption energy": {"r²SCAN+rVV10": -3.22, "PBEsol": -3.176, "RPBE": -2.347}}, "not_found": ["The barrier for exchange with a surface atom isn't given in r²SCAN+rVV10, PBEsol and RPBE, as r²SCAN+rVV10's lowest route slides a whole endless row of the surface, which only so small a cell allows. That route's top lies 0.27, 0.30 and 0.24 eV above the site.", "The adsorption energy in the rearranged structure isn't given in r²SCAN+rVV10, as a structure that it uses has a whole endless row of the surface slid along, which only so small a cell allows."], "agreement_between_methods": ["The barrier for hopping spans 0.120 eV among these 3 methods, or 24% of their mean size.", "The adsorption energy spans 0.873 eV among these 3 methods, or 30% of their mean size.", "They agree on the sign of each energy that more than one of them gives."], "rates_per_second": {"about": "At 25, 100, 250 and 400 °C, for crossing one copy of that saddle from the site that its barrier counts from, by transition-state theory with no tunnelling or recrossing. Every method takes r²SCAN+rVV10's prefactors, which treat the adatom alone, on a held slab, as a quantum harmonic oscillator. The prefactors haven't been checked against measurements, and an error of 0.1 eV in a barrier changes a rate 49-fold at 25 °C and 5.6-fold at 400 °C.", "hopping, in the easiest direction": {"prefactor": "6.2e12, 6.2e12, 6.1e12, 6.1e12 (from vibrations of 3.1, 4.3 and 5.1 THz at the site, and 1.9 and 5.9 THz across the saddle)", "r²SCAN+rVV10": "7.1e3, 4.4e5, 4.9e7, 6.7e8", "PBEsol": "4.0e3, 2.8e5, 3.5e7, 5.2e8", "RPBE": "4.2e5, 1.2e7, 5.0e8, 4.1e9", "fastest_over_slowest": "1.1e2, 42, 14, 7.9"}}, "routes_in_r²SCAN+rVV10": {"barrier for hopping, in the easiest direction": "Routes of this height span the whole plane. On the corrected potential one of them has 2 moves, of 2.9 and 2.1 Å, and advances by (0.0, 5.0) Å."}, "sites_and_saddles_in_r²SCAN+rVV10": {"lowest site": {"place": "0.3 Å from a fourfold hollow", "nearest_neighbours_A": "1 Cu at 2.35, 2 Cu at 2.41, 1 In at 2.56", "height_over_the_clean_slab's_outermost_atom_A": 1.13, "most_displaced_atom_of_the_slab": "In, by 0.27 Å", "adatom's_Bader_charge_e": -0.04, "adatom's_Hirshfeld_moment_muB": 0.0, "change_in_the_work_function_eV": -0.19, "atoms_around_the_adatom_A": "Cu 0.00 0.00 0.00; Cu 1.13 -1.13 -1.72; Cu 0.95 1.43 -1.68; Cu -1.43 -0.96 -1.68; In -1.65 1.65 -1.06; Cu -0.21 0.21 -3.50; In 3.46 1.46 -1.12; In -1.46 -3.46 -1.12; Cu 3.62 -1.06 -1.73; Cu 1.05 -3.62 -1.73; Cu 2.30 0.19 -3.47; Cu -0.20 -2.30 -3.47"}, "saddle of the hop": {"energy_over_the_lowest_site_eV": 0.529, "place": "the site atop an atom", "nearest_neighbours_A": "1 Cu at 2.22", "height_over_the_clean_slab's_outermost_atom_A": 1.42, "most_displaced_atom_of_the_slab": "Cu, by 0.21 Å", "adatom's_Bader_charge_e": -0.03, "adatom's_Hirshfeld_moment_muB": 0.0, "change_in_the_work_function_eV": -0.24, "adatom's_rough_share_of_the_motion_along_the_path": 0.94, "atoms_around_the_adatom_A": "Cu 0.00 0.00 0.00; Cu 0.00 0.00 -2.22; In -2.47 0.00 -1.27; In 2.48 0.00 -1.28; Cu 0.01 2.49 -1.96; Cu 0.01 -2.49 -1.96; Cu -2.52 2.50 -2.01; Cu -2.52 -2.51 -2.01; Cu 2.53 2.50 -2.01; Cu 2.53 -2.51 -2.01"}, "saddle of the exchange, whose barrier isn't given": {"nearest_neighbours_A": "1 Cu at 2.29, 1 Cu at 2.34, 1 Cu at 2.35, 1 In at 2.68, 1 In at 2.70", "height_over_the_clean_slab's_outermost_atom_A": 0.74, "most_displaced_atom_of_the_slab": "Cu, by 2.15 Å, with its neighbours 1 Cu at 2.29, 1 Cu at 2.34, 1 Cu at 2.35, 1 In at 2.68, 1 In at 2.70 Å", "adatom's_Bader_charge_e": -0.1, "adatom's_Hirshfeld_moment_muB": 0.0, "change_in_the_work_function_eV": 0.01, "adatom's_rough_share_of_the_motion_along_the_path": 0.41, "atoms_around_the_adatom_A": "Cu 0.00 0.00 0.00; Cu 2.29 0.00 0.00; Cu -1.36 1.34 -1.35; Cu -1.44 -1.30 -1.32; In 1.15 -2.33 -0.64; In 1.15 2.36 -0.64; Cu -0.09 0.01 -3.00; Cu 2.38 0.01 -3.00; Cu -0.10 -2.49 -3.11; Cu -0.10 2.53 -3.11; Cu -2.62 0.02 -3.07; Cu 3.66 1.34 -1.35; In -3.89 1.26 -0.75; Cu -1.16 -3.78 -1.30; Cu 3.74 -1.30 -1.32"}, "rearranged structure": {"energy_over_the_lowest_site_eV": -0.101, "nearest_neighbours_A": "1 Cu at 2.33, 1 Cu at 2.41, 1 Cu at 2.43, 1 In at 2.56", "height_over_the_clean_slab's_outermost_atom_A": 1.13, "most_displaced_atom_of_the_slab": "Cu, by 2.44 Å, with its neighbours 1 Cu at 2.41, 1 Cu at 2.46, 1 Cu at 2.49, 2 Cu at 2.50, 2 Cu at 2.55, 1 In at 2.56, 1 In at 2.66 Å", "adatom's_Bader_charge_e": -0.05, "adatom's_Hirshfeld_moment_muB": 0.0, "change_in_the_work_function_eV": -0.18, "atoms_around_the_adatom_A": "Cu 0.00 0.00 0.00; Cu 1.14 1.05 -1.74; Cu 0.97 -1.44 -1.68; Cu -1.43 1.04 -1.67; In -1.62 -1.64 -1.12; Cu -0.21 -0.22 -3.49; In 1.05 3.60 -1.16; In 3.49 -1.48 -1.17; Cu 3.62 1.10 -1.71; Cu -1.47 3.49 -1.73; Cu -0.19 2.28 -3.48; Cu 2.31 -0.22 -3.48"}}, "clean_surface": {"work_function_eV": {"r²SCAN+rVV10": 4.52, "PBEsol": 4.47, "RPBE": 4.18}, "top_layer's_d_band_centre_from_the_Fermi_level_eV": {"r²SCAN+rVV10": {"Cu": -2.74}}}, "free_atom": {"moment_muB": {"r²SCAN+rVV10": 1.0, "PBEsol": 1.0, "RPBE": 1.0}}, "notes_on_the_results": {"doubts": ["The search met a structure in which the atom has gone beneath the surface, or displaced or reacted with its atoms, and which is 0.10 eV lower in r²SCAN+rVV10. So any barriers are those of a metastable adatom, and the barrier to that structure, which wasn't calculated, may be lower."]}, "run_times": ["r²SCAN+rVV10 relaxation of a bulk metal in the DFT code (1 atoms): 8 s on 8 vCPUs (AMD EPYC).", "r²SCAN+rVV10 relaxation of a clean slab (80 atoms): 386 s on 16 vCPUs (AMD EPYC).", "search for sites and paths on the learned potential PET-MAD-S v1.6.0 (81 atoms): 690 s on 8 vCPUs (AMD EPYC).", "r²SCAN+rVV10 single points that steer the search in the DFT code, 4 runs (81 atoms): 83 to 140 s each on 16 vCPUs (AMD EPYC).", "search for sites and paths on the learned potential PET-OMAD-S v1.0.0, corrected to the DFT points so far, 3 runs (81 atoms): 157 to 302 s each on 8 vCPUs (AMD EPYC).", "r²SCAN+rVV10 points that settle a minimum, and its search for lower states, in the DFT code, 2 runs (81 atoms): 340 to 365 s each on 16 vCPUs (AMD EPYC).", "r²SCAN+rVV10 points that settle a saddle, and its search for lower states, in the DFT code, 2 runs (81 atoms): 377 to 517 s each on 16 vCPUs (AMD EPYC).", "r²SCAN+rVV10 single point of a clean slab, with the search for lower states, in the DFT code (80 atoms): 474 s on 16 vCPUs (AMD EPYC).", "r²SCAN+rVV10 states of a free atom in the DFT code (1 atoms): 31 s on 8 vCPUs (AMD EPYC).", "r²SCAN+rVV10 single points for the adatom's vibrations in the DFT code, 2 runs (81 atoms): 180 to 227 s each on 16 vCPUs (AMD EPYC).", "PBEsol relaxation of a bulk metal in the DFT code (1 atoms): 7 s on 8 vCPUs (AMD EPYC).", "PBEsol relaxation of a clean slab, 2 runs (80 atoms): 17 to 238 s each on 16 vCPUs (AMD EPYC).", "PBEsol single point of a clean slab, with the search for lower states, in the DFT code (80 atoms): 228 s on 16 vCPUs (AMD EPYC).", "PBEsol states of a free atom in the DFT code (1 atoms): 11 s on 8 vCPUs (AMD EPYC).", "PBEsol points that settle a minimum, and its search for lower states, in the DFT code (81 atoms): 191 s on 16 vCPUs (AMD EPYC).", "PBEsol points that settle a saddle, and its search for lower states, in the DFT code, 2 runs (81 atoms): 202 to 207 s each on 16 vCPUs (AMD EPYC).", "RPBE relaxation of a bulk metal in the DFT code (1 atoms): 6 s on 8 vCPUs (AMD EPYC).", "RPBE relaxation of a clean slab, 2 runs (80 atoms): 23 to 231 s each on 16 vCPUs (AMD EPYC).", "RPBE single point of a clean slab, with the search for lower states, in the DFT code (80 atoms): 219 s on 16 vCPUs (AMD EPYC).", "RPBE states of a free atom in the DFT code (1 atoms): 11 s on 8 vCPUs (AMD EPYC).", "RPBE points that settle a minimum, and its search for lower states, in the DFT code (81 atoms): 264 s on 16 vCPUs (AMD EPYC).", "RPBE points that settle a saddle, and its search for lower states, in the DFT code, 2 runs (81 atoms): 238 to 396 s each on 16 vCPUs (AMD EPYC)."]}